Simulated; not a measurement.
{"formula": "Mg2Ga5", "space_group": "I4/mmm", "property": "relaxed structure and formation energy", "method": {"name": "r²SCAN", "program": "dft", "known_error": "On alloys and other crystals with few anions or none in our tests, it missed measured formation enthalpies by 0.05 eV per atom and volumes by 1.5% on average. Its competing phases and elements may have used one too. Put on one zero, their energies agreed within 0.13 meV per atom in nine of ten, but about one magnetic run in fifty ended in another state."}, "notes": ["A learned potential took the relaxation's first steps, and DFT finished it. No distortion of lower symmetry was looked for, except any that an order of spins or orbitals brings, so the crystal may be unstable against one.", "The hull is built from a list of measured and predicted phases of these elements, in the same method. Most of those were relaxed by a learned potential and then loosely by DFT, which in a few left the potential's cell as it was.", "The states at the Fermi level are averaged over about 0.1 eV.", "A label such as Ga1 counts that element's sites, in the structure's order.", "The formation energy is relative to hcp Mg and α-Ga.", "Our list of phases has no other structure of this formula, so none was compared."], "values": {"formation_energy_eV_per_atom": -0.138, "energy_above_hull_meV_per_atom": 0, "cohesive_energy_eV_per_atom": 2.65, "band_gap_eV": 0.0, "states_at_fermi_level_per_eV_per_atom": 0.23, "unenhanced_sommerfeld_coefficient_mJ_per_K2_per_mol_of_atoms": 0.54, "density_g_per_cm3": 5.09, "volume_Å3_per_atom": 18.53, "magnetic_order": "none", "dimensions_of_bonding": 3, "is_polar": false, "nearest_neighbours_Å": {"Ga–Ga": 2.57, "Mg–Ga": 2.83}, "neighbours": {"Mg": "10 Ga (2 at 2.83, 4 at 2.87 and 4 at 2.95 Å) and 2 Mg at 3.44 Å", "Ga1": "5 Ga (4 at 2.68 and 1 at 2.91 Å) and 4 Mg at 2.83 Å", "Ga2": "4 Ga (1 at 2.57, 2 at 2.62 and 1 at 2.68 Å) and 4 Mg (2 at 2.87 and 2 at 2.95 Å)"}, "lowest_mixture_of_other_formulas": [{"formula": "MgGa2", "space_group": "P6_3/mmc", "share_of_atoms": 0.857, "formation_energy_eV_per_atom": -0.149, "structure_is_from": "the Materials Project"}, {"formula": "Ga", "share_of_atoms": 0.143}], "energy_above_that_mixture_meV_per_atom": -10}, "measured": ["Measured: formation enthalpy -69.3 kJ/mol, or -0.1026 eV/atom (referred to solid Mg and solid Ga).", "Measured: formation enthalpy -69.3 kJ/mol (referred to solid Mg and solid Ga)."], "structure": {"cell": {"a": 8.568, "c": 7.067}, "sites": [["Mg", "8h", 0.2008, 0.2008, 0], ["Ga", "4e", 0, 0, 0.2055], ["Ga", "16n", 0, 0.2985, 0.3181]], "relaxed_in": "r²SCAN", "before_relaxation": {"source": "a calculated one from the Materials Project", "space_group": "I4/mmm", "cell": {"a": 8.574, "c": 7.062}, "sites": [["Mg", "8h", 0.2009, 0.2009, 0], ["Ga", "4e", 0, 0, 0.2058], ["Ga", "16n", 0, 0.2976, 0.3179]]}}, "notes_on_the_results": {"notes": ["The relaxed crystal is itself among the listed phases, one from the Materials Project, and the Materials Project or the COD lists a sample in its space group.", "No moments survive from a start with parallel spins.", "Its electrons could fill whole bands, but these overlap the next by at least 1.46 eV."]}, "run_times": {"relaxation_and_ground_state": ["r²SCAN single point, 4 runs (14 atoms): from 8 s (5×5×5 k-mesh, light settings) to 13 s (7×7×7 k-mesh) on 4 vCPUs (AMD EPYC), summing to 44 s.", "r²SCAN relaxation (14 atoms, 144 k-points, 6 steps): 9 s on 16 vCPUs (AMD EPYC).", "r²SCAN single point with band energies (14 atoms, 192 k-points, bands at 84 k-points): 9 s on 16 vCPUs (AMD EPYC).", "Together these used 7.7 vCPU-minutes."]}}